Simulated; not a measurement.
{"step": "CH3OH* → CH2OH* + H*", "covered_by": "(Cp)*, 3 in the cell, or 1.9 a nm²", "abbreviations": {"Cp": "cyclopentadienyl, C5H5"}, "face": "Ir(111)", "about": "Part of a network of reactions for the thermal atomic layer deposition of Ir on itself. The slab was cut from the crystal at rev-vdW-DF2's lattice (a = 3.859 Å), and is 11.1 Å thick, with its lowest 67% of atoms held. In rev-vdW-DF2's tests of this slab with Cl, CO and an adatom, a finer k-mesh than the energies' moved an energy of adsorption by up to 0.02 eV (1.0%), a wider cell (where the site was the same) by 0.05 eV (2.3%), and more held layers by 0.06 eV (2.9%), where the percentages are of those energies' mean size.", "method": "Plane-wave PAW DFT in our DFT code. rev-vdW-DF2 made the structures and vibrations, from starts that learned potentials proposed, and r²SCAN+rVV10, optB88-vdW and RPBE are single points on those structures. optB88-vdW is close kin to rev-vdW-DF2, so their agreement shows little. RPBE has no dispersion, so it binds large fragments too weakly, to the slab and to each other. A star marks what is adsorbed. Energies are electronic, with no zero-point energy unless they say so. PET-MAD ran with D3 dispersion. The slab is Ir150, with its lowest 100 atoms held, in a cell of 1.61 nm² by 30 Å, with a dipole correction. Its k-mesh is 2×2 shifted for structures and 3×3 shifted for energies, which are extrapolated from a Gaussian smearing of 0.2 eV. Each energy had a search for lower electronic states. rev-vdW-DF2's also tested for a magnet, and the other methods have spin only where it found one. In a bond or a structure the slab's atoms are marked (s) and the layer's (l), and z is from the slab's highest atom under the layer alone. Atoms count as bonded within 1.22 times the sum of their covalent radii plus 0.1 Å, and hollows of different stacking aren't told apart. Wavenumbers are with the slab held still, so by the reduced mass the stretch of a bond to one of its atoms is too low, by up to about half where that atom is much the lighter. The layer is held still too, so the stretch of a heavy atom's bond to one of its light atoms can be several times too low. The layer's copies are spectators, and whatever the equation names is added to them. Every structure has that same count, which stay whole on the slab but are arranged anew, and its energy is taken against the layer alone, as its own search arranged it, which needn't be the lowest way. What is added can squeeze the spectators into the rest of a small cell, which can cost more than on a wide face at this coverage. Only a metal atom that is added, bare or in a complex, may bond to spectators, and not if one of its ligands is their like. Any other bond to one counts as another species, and so as another step. Whether such a layer would form, or last at a process's temperature, isn't tested here. Each reactant and product is at its lowest found, in a cell of its own with the whole layer.", "the_layer_alone_in_rev-vdW-DF2": {"copies_by_their_bonds": {"C to 1 Ir (×5)": 3}}, "search": "The learned potential PET-MAD began 18 scans and 40 guesses with the bonds half made, tried tops in 64 further arrangements of the spectators, and refined the lowest. DFT tried 3 of its lowest paths, and a lower one may exist. Moves between sites, of the spectators too, are taken to be faster than the step.", "known_errors": ["Against 15 barriers of small molecules on Ru, Rh, Ir and NiAl, derived from measurements (three are those of functionals that match molecular beams, one of them RPBE), the mean absolute error was 0.41 eV (46% of the mean size) in rev-vdW-DF2, 0.50 (55%) in r²SCAN+rVV10, 0.35 (39%) in optB88-vdW and 0.16 (18%) in RPBE. On average rev-vdW-DF2 put the 7 from the gas 0.56 eV (77%) too low, the 5 splittings on the surface 0.29 eV (31%) too low and the 3 recombinations 0.28 eV (22%) too high. In rev-vdW-DF2, 29 differences between them of over 0.2 eV (0.87 on average) were 58% off, and 86% had the right sign. So rev-vdW-DF2 missed our pass mark (0.2 eV and 25%, with differences under 50% off and 85% right in sign). RPBE met it. Trends between faces are barely tested. No measured case had a halogen, a precursor or a large ligand, or was on Mo or a silicide.", "That check is of clean faces. Among spectators only two values were checked, water's binding among O on Ru and CO's barrier to burning among O on Rh (with 0.44 of a layer, against the measured 0.5), and the mean absolute error was 0.18 eV (20% of the mean size) in rev-vdW-DF2, 0.33 (37%) in r²SCAN+rVV10, 0.18 (21%) in optB88-vdW and 0.27 (30%) in RPBE. These are too few for a pass.", "A lower arrangement may exist. A fragment that is no step's reactant has seldom had such a start.", "Of 161 random states and tops on covered faces, a search twice as long from another seed found one lower by over 0.1 eV for 29 (18%), by 1.12 eV at most, and only a higher one for 25. It found one for 1 of the 2 that had none.", "In 14 random cases with no spin in the narrower cells, VASP's r²SCAN+rVV10 gave the saddles' heights over their two ends within 0.008 eV of this program's on average (1.0% of their mean size), and 0.04 eV at worst."], "outcome": "The top is a saddle that was converged on DFT's forces, with a negative curvature along its mode. DFT relaxations from its two sides gave the structures before and after it. Those could stop at 0.05 eV/Å, so either may be a shelf and no true minimum.", "top_above_the_reactants_eV": {"covered": {"rev-vdW-DF2": 0.74, "r²SCAN+rVV10": 0.66, "optB88-vdW": 0.86, "RPBE": 1.01, "range": "0.35 eV, 43% of their mean size (0.20 eV without RPBE)"}, "clean": {"rev-vdW-DF2": 0.72, "r²SCAN+rVV10": 0.75, "optB88-vdW": 0.81, "RPBE": 0.75}}, "top_above_the_free_molecule_eV": {"covered": {"rev-vdW-DF2": 0.19, "r²SCAN+rVV10": 0.03, "optB88-vdW": 0.23, "RPBE": 0.99, "range": "0.96 eV, 267% of their mean size (0.20 eV without RPBE)", "signs": "too near zero to tell"}, "clean": {"rev-vdW-DF2": 0.02, "r²SCAN+rVV10": -0.15, "optB88-vdW": 0.08, "RPBE": 0.71}}, "top_above_the_products_eV": {"covered": {"rev-vdW-DF2": 0.98, "r²SCAN+rVV10": 1.09, "optB88-vdW": 1.0, "RPBE": 0.77, "range": "0.32 eV, 33% of their mean size (0.11 eV without RPBE)"}, "clean": {"rev-vdW-DF2": 0.95, "r²SCAN+rVV10": 1.07, "optB88-vdW": 0.97, "RPBE": 0.76}}, "reaction_energy_eV": {"covered": {"rev-vdW-DF2": -0.23, "r²SCAN+rVV10": -0.42, "optB88-vdW": -0.15, "RPBE": 0.25, "range": "0.67 eV, 255% of their mean size (0.27 eV without RPBE)", "signs": "differ, but only by RPBE's"}, "clean": {"rev-vdW-DF2": -0.22, "r²SCAN+rVV10": -0.32, "optB88-vdW": -0.16, "RPBE": -0.01}}, "rise_of_the_top_from_the_clean_face_eV": {"rev-vdW-DF2": 0.17, "r²SCAN+rVV10": 0.18, "optB88-vdW": 0.15, "RPBE": 0.29, "range": "0.14 eV, 71% of their mean size (0.03 eV without RPBE)", "signs": "agree"}, "rates": {"about": "By transition-state theory, at kT/h over the highest in free energy of the top and the two sides, with no tunnelling, diffusion or count of equivalent paths. Where two fragments meet, a constant is per site, and is to be multiplied by both coverages. The adsorbate's atoms vibrate harmonically on a rigid slab, with imaginary modes and those under 50 cm⁻¹ raised to that, which understates the entropy of what is loosely bound. They leave out the layer's own vibrations and the entropy of its arrangements.", "°C": [200, 300, 400], "forward": {"rev-vdW-DF2_zero_point_change_to_the_top_eV": -0.12, "rev-vdW-DF2_prefactor_over_the_top_at_300_°C_per_s": "3.7e+11", "log10_rate_constant_per_s": {"rev-vdW-DF2": [4.9, 6.1, 6.9], "r²SCAN+rVV10": [5.8, 6.8, 7.5], "optB88-vdW": [3.7, 5.1, 6.1], "RPBE": [2.0, 3.7, 4.9], "range": [3.8, 3.1, 2.6], "range_without_RPBE": [2.1, 1.7, 1.4]}}, "backward": {"rev-vdW-DF2_zero_point_change_to_the_top_eV": -0.04, "rev-vdW-DF2_prefactor_over_the_top_at_300_°C_per_s": "2.5e+13", "log10_rate_constant_per_s": {"rev-vdW-DF2": [3.4, 5.2, 6.4], "r²SCAN+rVV10": [2.2, 4.2, 5.6], "optB88-vdW": [3.1, 4.9, 6.2], "RPBE": [5.6, 7.0, 8.0], "range": [3.4, 2.8, 2.4], "range_without_RPBE": [1.2, 1.0, 0.8]}}, "from_the_gas": {"about": "Of an ideal gas that is trapped at every collision, and then either leaves or takes this step, on 15 sites a nm². It assumes a free way to where the path begins, which may be a ready hole in the layer, so the real chance may be orders of magnitude lower.", "collisions_per_site_and_s_at_10_Pa": [14000.0, 13000.0, 12000.0], "log10_chance_per_collision_if_the_way_in_is_free": {"rev-vdW-DF2": [-5.0, -4.7, -4.5], "r²SCAN+rVV10": [-3.3, -3.3, -3.3], "optB88-vdW": [-5.5, -5.1, -4.8], "RPBE": [-13.6, -11.8, -10.5], "range": [10.3, 8.5, 7.2], "range_without_RPBE": [2.2, 1.8, 1.5]}}}, "in_rev-vdW-DF2": {"apart": {"CH3OH*": "no bond to the slab", "CH2OH*": "C to 1 Ir; O to 1 Ir", "H*": "H to 1 Ir"}, "along_the_path": {"before": {"eV_against_the_top_on_the_structures_mesh": -0.72, "parting_C1–H2_Å": 1.11, "bonded": "no bond to the slab"}, "top": {"eV_against_the_top_on_the_structures_mesh": 0.0, "parting_C1–H2_Å": 1.53, "bonded": "C to 1 Ir; H to 1 Ir"}, "after": {"eV_against_the_top_on_the_structures_mesh": -0.72, "parting_C1–H2_Å": 3.42, "bonded": "C to 1 Ir; H to 3 Ir"}}, "at_the_top": {"bonds_to_the_slab_Å": {"C1–Ir(s)": [2.34], "H2–Ir(s)": [1.64]}, "own_bonds_Å": {"C1–H3": 1.1, "C1–H4": 1.1, "C1–O5": 1.38, "O5–H6": 0.99}, "bader_charge_e": 0.03, "bader_charges_e": {"C1": 0.45, "H2": 0.03, "H3": 0.06, "H4": 0.03, "O5": -1.08, "H6": 0.54}, "work_function_eV": {"the_layer_alone": 4.04, "with_it": 4.04}, "wavenumbers_cm-1": "781i 88 97 142 234 328 496 523 768 1033 1128 1178 1344 1414 2011 2913 2967 3306", "to_the_nearest_spectators_Å": ["H2–H(l) 2.33", "H3–H(l) 2.78", "H6–H(l) 3.45"], "structure_Å": "C1 0.00 0.00 2.29; H2 -1.16 -0.35 1.36; H3 0.53 0.96 2.21; H4 -0.85 0.12 2.98; O5 0.77 -1.06 2.75; H6 1.52 -1.16 2.11; Ir(s) -0.31 -0.15 -0.02; H(l) -1.71 -2.25 2.59; H(l) -1.01 3.27 2.41; H(l) 4.84 -0.33 2.55"}}, "notes": ["CH3OH* is bound differently on the clean face (O to 1 Ir), so the two faces' values are of unlike states.", "Some of the clean face's values are from a cell of another width."], "doubts": ["The barrier to getting through the layer from the gas has no estimate here, and may be what limits this step."], "run_times": ["a search for a fragment's layers with the learned potential PET-MAD (230 atoms): 4,885 s on 16 vCPUs (AMD EPYC).", "anneals by molecular dynamics, and relaxations with a learned potential, and not DFT (180 atoms): 146 s on one shared H100.", "relaxations with a learned potential, and not DFT (180 atoms): 1 s on one shared H100.", "rev-vdW-DF2 relaxation of a slab in our DFT code, 4 runs (180 atoms): 257 to 403 s each on 16 vCPUs (AMD EPYC, Intel Xeon).", "a run of our DFT code that needed more memory, 2 runs (180 to 186 atoms): 289 to 338 s each on 16 vCPUs (AMD EPYC, Intel Xeon).", "rev-vdW-DF2 single point on a slab in our DFT code, with a search for lower electronic states, 2 runs (180 to 186 atoms): 884 to 964 s each on 32 vCPUs (AMD EPYC, Intel Xeon).", "a search for a fragment's poses with the learned potential PET-MAD (156 atoms): 362 s on 16 vCPUs (AMD EPYC).", "a search for a step's saddles with the learned potential PET-MAD, 2 runs (156 to 186 atoms): 2,284 to 3,658 s each on 16 vCPUs (AMD EPYC, Intel Xeon).", "a search for a fragment's poses among spectators with the learned potential PET-MAD (186 atoms): 1,170 s on 16 vCPUs (Intel Xeon).", "rev-vdW-DF2 search for a saddle and its ends in our DFT code, with the learned potential PET-MAD choosing the steps (186 atoms): 3,391 s on 16 vCPUs (AMD EPYC).", "r²SCAN+rVV10 single point on a slab in our DFT code, with a search for lower electronic states, 2 runs (180 to 186 atoms): 746 to 1,481 s each on 16 vCPUs (AMD EPYC, Intel Xeon).", "optB88-vdW single point on a slab in our DFT code, with a search for lower electronic states, 2 runs (180 to 186 atoms): 316 to 331 s each on 16 vCPUs (AMD EPYC).", "RPBE single point on a slab in our DFT code, with a search for lower electronic states, 2 runs (180 to 186 atoms): 235 to 725 s each on 16 vCPUs (AMD EPYC, Intel Xeon).", "rev-vdW-DF2 single point on a slab in our DFT code, with a search for lower electronic states (180 atoms): 118 s on 16 vCPUs (AMD EPYC).", "rev-vdW-DF2 force constants of an adsorbate by finite differences in our DFT code (186 atoms): 5,020 s on 16 vCPUs (Intel Xeon)."]}